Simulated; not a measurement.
{"formula": "BaAu2Al3", "space_group": "Cmcm", "property": "Bader charges", "method": {"name": "r²SCAN, with Bader's analysis of the density", "program": "our DFT code", "known_error": "In our tests on over 100 crystals, our DFT code's and VASP's mean charges of an element differed by 0.01 e in the median, and by about 0.3 e at most, in perchlorates, where our DFT code's match a calculation with all the electrons."}, "notes": ["Sites are numbered by element in the order of the structure's list, and are given only where an element's atoms differ by 0.05 e or more.", "A Bader charge is not an oxidation state: in a salt it's usually smaller, and in an alloy it also counts how the atoms share the space.", "Our own script averages the atoms' charges, and gives any maximum of the density on a bond between two like atoms of a non-metal or metalloid to those atoms.", "Electrons between the atoms, as in an electride, count as an atom's unless the density has a maximum there.", "The values leave out spin–orbit coupling."], "structure": {"cell": {"a": 10.957, "b": 8.372, "c": 5.621}, "sites": [["Ba", "4c", 0, 0.1569, 0.25], ["Au", "8e", 0.2982, 0, 0], ["Al", "4c", 0, 0.5807, 0.25], ["Al", "8g", 0.1933, 0.7758, 0.25]], "relaxed_in": "r²SCAN", "starting_structure": "a calculated one from the Alexandria database"}, "values": {"mean_charges_e": {"Ba": 1.17, "Au": -2.19, "Al": 1.07}, "charges_of_unlike_sites_e": {"Al1": 0.97, "Al2": 1.12}, "mean_basin_volumes_Å3": {"Ba": 27.3, "Au": 30.5, "Al": 13.5}}, "ground_state": {"method": "r²SCAN", "program": "our DFT code", "energy_above_hull_meV_per_atom": 86, "magnetic_order": "none"}, "run_times": {"this_property": ["Our DFT code, r²SCAN single point with Bader charges (12 atoms, 360 k-points): 19 s on 16 vCPUs (Intel Xeon)."]}}